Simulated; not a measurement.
{"formula": "Ba2Au3InSn4", "space_group": "P-4m2", "property": "phonon-limited electrical resistivity", "method": {"name": "An attempt at harmonic phonons and their coupling to the electrons by linear response in r²SCAN, without spin–orbit coupling", "program": "dft", "known_error": "In our tests, several metals that have been made had an imaginary phonon in PBEsol, and of the 48 that didn't, three had one in r²SCAN."}, "structure": {"cell": {"a": 4.816, "c": 11.661}, "sites": [["Ba", "2g", 0, 0.5, 0.2515], ["Au", "1a", 0, 0, 0], ["Au", "2g", 0, 0.5, 0.6272], ["In", "1b", 0.5, 0.5, 0], ["Sn", "1c", 0.5, 0.5, 0.5], ["Sn", "1d", 0, 0, 0.5], ["Sn", "2g", 0, 0.5, 0.8614]], "relaxed_in": "r²SCAN", "starting_structure": "a calculated one from the Alexandria database"}, "values": {"resistivity_300K_microohm_cm": null}, "ground_state": {"method": "r²SCAN", "program": "dft", "energy_above_hull_meV_per_atom": 3, "magnetic_order": "none"}, "notes_on_the_results": {"notes": ["No value is given. In r²SCAN it has an imaginary harmonic phonon, of 2.7i meV at Γ. The crystal may distort, or be held by its atoms' own motion, or the functional may be wrong. A mode this small can also come from too few k-points. Over the two modes of that frequency, Sn has 49% of the atoms' mean square displacement, In 24% and Au 23%. That displacement is 100% in the plane of a and b. Of the mean square motion between Sn and its nearest neighbours (Au and In), nearly all is across the bonds. Spin–orbit coupling is left out, which may matter with Au."]}, "run_times": {"this_property": ["r²SCAN single point, 2 runs (10 atoms): 16 s (32 k-points) and 38 s (300 k-points) on 4 vCPUs (Intel Xeon).", "r²SCAN relaxation (10 atoms, 144 k-points, 2 steps): 10 s on 16 vCPUs (Intel Xeon).", "r²SCAN DFPT electron–phonon coupling with its ground state, Boltzmann resistivity and Eliashberg equations, stopped early after an imaginary phonon (10 atoms, 243 k-points, 9-point q-mesh): 6.1 min on 60 vCPUs (Intel Xeon).", "Together these used 6.2 vCPU-hours."]}}